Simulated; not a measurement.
{"material": "amorphous Ge₃₄In₅Te₆₁", "family": "selector and phase-change alloys", "design": {"base": "Te", "second": "Ge", "second_percent": 34, "third": "In", "third_percent": 5, "fourth": null, "fourth_percent": 0}, "nominal_atomic_percent": {"Ge": 34.0, "In": 5.0, "Te": 61.0}, "method": "A learned potential (a NEP) cooled 6 melts of about 100 atoms (starting temperature 1200 K) at 0.7 to 2.1 K/ps, under 0.3 GPa, and another, PET-MAD, annealed them. r²SCAN+rVV10 then relaxed each glass's atoms and volume at 0 K. The melts were cooled under a load, which was chosen to bring six trial glasses near their measured densities. So fast a quench leaves more disorder than a real glass has, and the composition may really crystallise or unmix. The cells were relaxed in r²SCAN+rVV10 at one k-point, without spin, first by VASP and then more tightly by our DFT code, which moved a cell's atoms by up to 0.67 Å. The density, the neighbours, the spectrum and HSE06's levels are our DFT code's, of the cells as it left them. The moduli, the formation energy and any dielectric constant are VASP's, of the cells as VASP had left them. A cell counts as relaxed if no force is over 0.15 eV/Å. A learned potential proposes how the ions follow a strain or a field, and directions in which it slides are pinned. That can leave one cell's modulus a fifth too high. The moduli are Voigt's averages, an upper bound. Neighbours are counted within 0.4 Å of the sum of their covalent radii but not across four-membered rings, and their means are over the atoms. The mean bond length averages each kind of bond's median. The formation energy is from the elements' crystals and molecules, whose runs had their own cutoff and k-meshes, with no correction. The electrons' responses are plain r²SCAN's. The spectrum is our DFT code's, of independent electrons on a 2×2×2 mesh, with the empty bands raised by HSE06's shift. Tauc's line is fitted where α is 100,000 to 400,000 per cm. The index is at 1550 nm, from that spectrum alone. The index leaves out the defects' absorption, below the Tauc gap or under 0.25 eV in r²SCAN. A nearly gapless cell's index can be a fifth from the others'. In plain r²SCAN the mean gap of the cells is 0.41 eV at Γ, but 0.23 eV on the spectrum's mesh, so a gap at Γ can overstate a cell's band gap.", "check_against_measurements": {"summary": "Against measurements on chalcogenide films and glasses, this method's mean error, and its root-mean-square error in a change, were: density 3% low and 4% (32 cases, and 1 with no value); Young's modulus 14% low and 20% (32 cases); index 7% high and 11% (18 cases); dielectric constant κ 4% high and 24% (8 cases, and 2 with no value); Tauc gap 22% low and 29% (27 cases). Over amorphous materials of all sorts, they were 1% high and 2% for 50 bond lengths, and 1% high and 13% for 53 coordination numbers. Between like materials the Tauc gap did no better than predicting no change. There were too few cases to judge dielectric constant κ. No formation energy or thermal conductivity was compared. The check didn't have our DFT code's relaxation, spectra and levels, so the errors with those are untested.", "properties": {"density": {"bar": "met", "least_change_taken_as_resolved": "10%"}, "Young's modulus": {"bar": "missed, with an error in a change of 20%, against a bar of 13% and 44% for predicting no change", "least_change_taken_as_resolved": "22%"}, "refractive index": {"bar": "missed, with an error in a change of 11%, against a bar of 3.5% and 22% for predicting no change", "least_change_taken_as_resolved": "13%"}, "mean bond length": {"bar": "missed, with an error in a change of 2.7% among films, against a bar of 2% and 22% for predicting no change", "least_change_taken_as_resolved": "4%"}, "mean coordination number": {"bar": "missed, with an error in a change of 13% (15% among films), against a bar of 10% and 69% for predicting no change", "least_change_taken_as_resolved": "17%"}}, "failed": {"Tauc gap, between like materials": "an error in a change of 29%, against a bar of 9% and 24% for predicting no change"}}, "caution": "Some of these results are doubtful; see the notes after them.", "density_g_per_cm3": {"mean": 5.558, "standard_error": 0.022, "cells": 5}, "youngs_modulus_gpa": null, "refractive_index": {"mean": 4.526, "standard_error": 0.072, "cells": 5}, "tauc_gap_ev": {"mean": 0.448, "standard_error": 0.05, "cells": 5}, "mean_coordination": {"mean": 2.882, "standard_error": 0.005, "cells": 5}, "mean_bond_length_angstrom": {"mean": 2.737, "standard_error": 0.011, "cells": 5}, "formation_energy_ev_per_atom": {"mean": 0.007, "standard_error": 0.006, "cells": 5}, "reuss_lower_bound_on_youngs_modulus_gpa": null, "neighbours": {"Ge": {"Ge": {"number": 0.2, "median_distance_angstrom": 2.552}, "Te": {"number": 3.276, "median_distance_angstrom": 2.71}}, "In": {"Te": {"number": 4.077, "median_distance_angstrom": 2.857}}, "Te": {"Ge": {"number": 1.826, "median_distance_angstrom": 2.71}, "In": {"number": 0.348, "median_distance_angstrom": 2.857}, "Te": {"number": 0.275, "median_distance_angstrom": 2.869}}}, "spectrum": {"note": "Near and below the gap it includes the defect states that so fast a quench leaves. There one cell's transition can dominate, and so coarse a mesh can exaggerate it. Points that those lowest transitions dominate are left out.", "photon_energy_ev": [0.9, 1.4, 1.9, 2.4, 2.9, 3.4], "epsilon_2": [7.209, 11.406, 13.893, 14.595, 15.039, 14.735]}, "each_cells_hse06_gap_between_levels_at_gamma_ev": [0.395, 0.596, 0.691, 0.813, 0.653], "hse06_shift_of_the_spectrum_ev": 0.272, "each_cells_refractive_index": [4.607, 4.329, 4.569, 4.753, 4.427], "notes_on_the_results": {"why_null": "Values of youngs_modulus_gpa and reuss_lower_bound_on_youngs_modulus_gpa that aren't known to be sound are left out.", "remarks": ["2 of the 6 melts showed Bragg peaks at first, and ended amorphous only when cooled again, faster.", "1 of the 6 melts ended with crystallites or stacked layers, and is left out.", "Cell 1 gave no response to a field. As VASP had left it, its gap in r²SCAN is under 0.25 eV, which is too narrow for a finite field.", "Cell 2 gave no response to a field. The electrons didn't reach self-consistency.", "HSE06's highest filled and lowest empty levels at Γ may be a defect's.", "HSE06's shift is how much further apart it puts the six levels on each side of the gap, on average, than r²SCAN does.", "Tauc's line is fitted to the cells' mean r²SCAN spectrum of independent electrons, raised by HSE06's shift, where α is 100,000 to 400,000 cm⁻¹.", "The cells that have a spectrum have a mean density of 5.558 g/cm³.", "These cells' mean spectrum absorbs at the index's wavelength (α is about 60,000 cm⁻¹), so that figure is the real part."]}, "run_times": ["melt and quench on a learned NEP in LAMMPS, and an anneal on PET-MAD-S 1.6, 6 runs (99 to 101 atoms): 949 to 1,582 s each on 4 vCPUs (AMD EPYC).", "r²SCAN+rVV10 relaxation in our DFT code, 5 runs (99 to 101 atoms): 125 to 212 s each on 8 vCPUs (AMD EPYC).", "r²SCAN optical spectrum and HSE06 levels in our DFT code, 5 runs (99 to 101 atoms): 149 to 332 s each on 16 vCPUs (AMD EPYC, Intel Xeon)."]}